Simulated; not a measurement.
{"material": "amorphous La₂Hf₂O₇", "defect": "Mo in place of Hf", "method": "These results are calculated by density functional theory, in the hybrid HSE06 unless a key names another functional. The film is modelled by 6 periodic cells, with no surface, which were chosen from 8 for a low energy and a wide gap. First the learned potential PET-MAD-S 1.6 quenched them from the melt at about 80 K/ps, with springs to keep hot anions from pairing. r²SCAN then aged each by keeping whichever of over 100 local disturbances lowered it, and r²SCAN+rVV10 relaxed it to zero stress. Plain r²SCAN then relaxed its atoms once more. Each site is a random Hf atom of a cell. The film only relaxes about the defect, and isn't melted or annealed with it, so an impurity that was there during growth may be bonded otherwise. Our plane-wave PAW DFT code relaxed each charge at fixed volume and spin, first in r²SCAN (500 eV) from distorted starts and from the neighbouring charges' structures, and then in HSE06 (450 eV) from the best of those, at Γ. Spin–orbit coupling and zero-point motion are left out. Charged cells have Kumagai and Oba's correction, and vertical levels that of Gake et al., both in our own code, with the film's dielectric constants from perturbation theory in r²SCAN, at Γ in one to three of its cells.", "known_error": "In our tests, mostly on vacancies, H and main-group guests in oxides and nitrides, a site's thermodynamic level in HSE06 moved by 0.05 eV in VASP at the same structures (root mean square), by 0.2 in a cell four times as large, and by 0.2 with 60% more starts, which moved a mean of six sites by 0.1. Most hardly moved, and a few by 1 eV or more. Those starts moved HSE06's vertical levels by 0.4 eV, and formation energies in both HSE06 and r²SCAN by 0.2, apart from two sites in Si₃N₄. Where we compared them, HSE06's gaps of such cells lay from about 1.5 eV under measured ones (SiO₂ and AlN) to about 1 over (Nb₂O₅), so whether a level near an edge is in a real film's gap isn't settled.", "check_against_measurements": "In HSE06, eleven vertical levels in amorphous oxides were 0.9 eV from measured absorption, photoemission and detrapping energies (root mean square), which misses our bar of 0.6, though an absorption also has the attraction that these leave out. The error in a change was 1.2 eV, against 2.1 for predicting none. HSE06's thermodynamic levels in two silicate glasses failed against redox potentials in melts: under 80% of pairs were in order, and changes were worse than predicting none. A melt compensates each charge and these cells don't, and the errors follow the defect's charge, by about 1 eV for each unit.", "definitions": "A level is the Fermi level at which two relaxed charges are equal in energy, whatever barrier lies between them. A vertical level keeps the atoms of its first charge, and has no attraction between electron and hole. Each method's edges are its own highest filled and lowest empty levels of the same cell with nothing added. They can be tail states, and they and the film's own traps can lie on the miscoordinated atoms that a fast quench leaves. U is the level at which a charge gains an electron less that at which it loses one. It is given only at sites where every carrier is on or beside the defect, and the spin on the Mo changes in both steps with no bond between anions made or broken, so its mean needn't be the difference of the mean levels. A carrier counts as spread if under about half of it lies in a sphere of 15 atoms' volume. So small a cell can't hold a shallow, hydrogen-like state. A state with no unpaired electron is spin-restricted. Each method has its own state of each charge, which is the lowest that it found, except that one with a spread carrier has to be 0.7 eV lower to count, and one with a carrier trapped elsewhere 0.5 eV. Charges that weren't tried can be lower, as the film itself can trap further carriers. A bond is any contact within 0.45 Å of the covalent radii's sum that no third atom bridges at over 80°. Formation energies have the Fermi level at the method's own valence edge, and exchange atoms with bcc Mo and hcp Hf. They leave out what the glass itself gained, where undoing the defect shows a gain. If the Mo held all the change, its formal valence would be the charge plus 4. An atom's spin or share is that in its Voronoi cell.", "charges_tried": ["+2", "+1", "0", "−1"], "site": "4 of 6", "place_angstrom": [2.85, 4.09, 6.02], "bonds_of_the_Hf_that_was_there_in_r2scan": "O at 2.04, O at 2.06, O at 2.06, O at 2.06, O at 2.12, O at 2.25 Å", "the_host_cells_atoms_by_number_of_bonds_in_r2scan": {"Hf": {"5": 1, "6": 17, "7": 2}, "La": {"6": 4, "7": 8, "8": 8}, "O": {"3": 20, "4": 45, "5": 5}}, "structure_before_relaxing_made_from_the_r2scan_host": {"lattice_angstrom": [[12.115, -0.033, -0.214], [-0.045, 11.335, 0.431], [-0.214, 0.438, 11.78]], "positions_angstrom": {"Hf1": [11.78, 10.47, 8.44], "Hf2": [11.48, 3.93, 7.73], "Hf3": [9.58, 3.86, 5.01], "Hf4": [0.79, 9.04, 11.22], "Hf5": [7.45, 6.61, 6.14], "Hf6": [3.9, 0.92, 6.34], "Hf7": [0.33, 4.53, 2.94], "Hf8": [9.49, 1.21, 7.01], "Hf9": [3.72, 2.42, 3.08], "Hf10": [0.78, 6.91, 5.06], "Hf11": [2.95, 10.09, 8.84], "Hf12": [5.0, 4.72, 8.55], "Hf13": [10.8, 7.06, 7.2], "Hf14": [3.25, 10.85, 0.73], "Hf15": [1.59, 2.28, 0.96], "Hf16": [5.7, 8.06, 9.37], "Hf17": [6.61, 2.56, 7.28], "Hf18": [8.45, 10.87, 1.61], "Hf19": [7.06, 6.31, 0.39], "La20": [6.86, 10.0, 6.96], "La21": [9.32, 9.34, 10.6], "La22": [10.02, 10.01, 4.84], "La23": [6.19, 8.54, 3.3], "La24": [4.07, 7.78, 6.28], "La25": [6.25, 0.02, 9.93], "La26": [6.33, 4.81, 3.33], "La27": [10.46, 1.84, 10.33], "La28": [0.29, 1.5, 4.88], "La29": [9.88, 6.97, 2.95], "La30": [3.67, 7.39, 0.85], "La31": [7.24, 1.2, 3.9], "La32": [8.31, 4.99, 9.38], "La33": [9.49, 2.85, 1.51], "La34": [5.47, 3.1, 11.91], "La35": [1.91, 6.31, 9.0], "La36": [11.8, 10.57, 1.74], "La37": [2.81, 10.19, 4.06], "La38": [11.21, 5.88, 11.34], "La39": [2.29, 2.3, 9.07], "O40": [7.58, 1.0, 8.11], "O41": [5.24, 6.16, 1.79], "O42": [2.29, 2.12, 6.02], "O43": [8.21, 2.67, 5.99], "O44": [6.75, 4.71, 7.19], "O45": [4.05, 3.92, 4.35], "O46": [6.97, 4.8, 12.55], "O47": [9.63, 3.07, 8.34], "O48": [9.87, 9.27, 2.55], "O49": [8.52, 11.35, 6.06], "O50": [7.59, 1.73, 12.24], "O51": [6.16, 7.61, 7.41], "O52": [1.59, 9.38, 1.24], "O53": [10.88, 2.55, 6.19], "O54": [3.54, 2.99, 1.12], "O55": [4.48, 3.05, 7.15], "O56": [9.78, 11.3, 12.07], "O57": [3.11, 10.34, 6.75], "O58": [7.2, 10.55, 3.19], "O59": [10.81, 5.15, 6.13], "O60": [11.02, 7.76, 5.17], "O61": [11.36, 5.74, 8.77], "O62": [7.73, 6.93, 2.14], "O63": [3.67, 7.91, 8.76], "O64": [8.89, 6.51, 7.61], "O65": [11.16, 8.19, 11.64], "O66": [5.08, 9.94, 8.79], "O67": [8.05, 8.41, 5.41], "O68": [10.08, 0.16, 8.59], "O69": [0.92, 4.24, 1.02], "O70": [11.79, 10.57, 10.49], "O71": [5.17, 9.45, 5.15], "O72": [1.14, 8.99, 9.14], "O73": [6.03, 5.98, 9.76], "O74": [3.68, 5.57, 7.15], "O75": [4.15, 9.44, 2.09], "O76": [1.37, 4.11, 7.54], "O77": [9.55, 0.65, 2.72], "O78": [3.93, 0.82, 4.26], "O79": [6.22, 3.16, 9.29], "O80": [11.11, 11.31, 6.64], "O81": [1.38, 11.53, 8.6], "O82": [5.44, 8.06, 11.37], "O83": [8.5, 6.93, 11.04], "O84": [0.31, 10.76, 4.24], "O85": [9.7, 4.05, 11.02], "O86": [10.61, 5.0, 1.75], "O87": [2.54, 0.59, 1.94], "O88": [2.93, 9.93, 10.95], "O89": [0.16, 6.55, 3.17], "O90": [1.44, 4.99, 4.81], "O91": [0.82, 7.02, 7.06], "O92": [1.57, 7.12, 11.24], "O93": [8.52, 5.58, 4.7], "O94": [7.6, 9.7, 0.21], "O95": [7.38, 9.25, 9.27], "O96": [3.92, 0.7, 8.39], "O97": [11.09, 3.34, 3.69], "O98": [11.78, 1.6, 0.8], "O99": [5.69, 2.5, 2.6], "O100": [1.88, 1.43, 11.23], "O101": [4.89, 11.77, 0.14], "O102": [10.6, 8.78, 8.16], "O103": [5.83, 6.6, 4.84], "O104": [2.37, 7.94, 4.63], "O105": [1.59, 2.78, 3.08], "O106": [3.48, 4.38, 9.75], "O107": [12.21, 2.99, 9.39], "O108": [5.9, 1.05, 6.05], "O109": [8.31, 3.3, 3.45], "Mo110": [2.85, 4.09, 6.02]}}, "gap_in_hse06_ev": 5.4, "gap_in_r2scan_ev": 4.3, "levels": [{"charges": "+2/+1", "above_valence_edge_in_hse06_ev": 2.14, "below_conduction_edge_in_hse06_ev": 3.26, "above_valence_edge_in_r2scan_ev": 1.65}, {"charges": "+1/0", "above_valence_edge_in_hse06_ev": 2.79, "below_conduction_edge_in_hse06_ev": 2.61, "above_valence_edge_in_r2scan_ev": 2.16}, {"charges": "0/−1", "above_valence_edge_in_hse06_ev": 3.34, "below_conduction_edge_in_hse06_ev": 2.06, "above_valence_edge_in_r2scan_ev": 2.71}], "vertical_levels": [{"from_charge": "+2", "to_charge": "+1", "above_valence_edge_in_hse06_ev": 3.22, "below_conduction_edge_in_hse06_ev": 2.18}, {"from_charge": "+1", "to_charge": "+2", "above_valence_edge_in_hse06_ev": 1.09, "below_conduction_edge_in_hse06_ev": 4.31}, {"from_charge": "+1", "to_charge": "0", "above_valence_edge_in_hse06_ev": 4.01, "below_conduction_edge_in_hse06_ev": 1.39}, {"from_charge": "0", "to_charge": "+1", "above_valence_edge_in_hse06_ev": 1.62, "below_conduction_edge_in_hse06_ev": 3.78}, {"from_charge": "0", "to_charge": "−1", "above_valence_edge_in_hse06_ev": 4.81, "below_conduction_edge_in_hse06_ev": 0.6}, {"from_charge": "−1", "to_charge": "0", "above_valence_edge_in_hse06_ev": 2.08, "below_conduction_edge_in_hse06_ev": 3.32}], "u_by_charge_in_hse06_ev": {"+1": 0.65, "0": 0.55}, "gained_by_the_glass_itself_in_r2scan_ev": 0.02, "states_in_hse06": [{"charge": "+2", "unpaired_electrons": 0, "lowest_of_the_charges_tried_at_fermi_levels": "below 2.14 eV", "formation_energy_in_r2scan_ev": 1.74, "correction_included_in_hse06_ev": 0.06, "bonds_of_the_added_Mo": "O at 1.78, O at 1.84, O at 1.84, O at 1.91, O at 1.93, O at 2.25 Å", "unpaired_electrons_tried_in_either_method": [0], "starts": {"HSE06": 1, "r²SCAN": 11}, "largest_force_ev_per_angstrom": 0.017, "relaxed_positions_of_atoms_that_moved_over_0.15_angstrom": {"Hf11": [2.82, 10.27, 8.76], "Hf12": [5.0, 4.9, 8.61], "La25": [6.4, 0.19, 10.09], "La27": [10.69, 1.8, 10.31], "La35": [1.88, 6.1, 9.16], "La39": [2.43, 2.26, 9.14], "O42": [2.31, 2.2, 5.86], "O45": [3.87, 3.82, 4.48], "O47": [9.77, 3.03, 8.38], "O51": [6.33, 7.6, 7.43], "O57": [2.89, 10.57, 6.64], "O63": [4.06, 6.79, 8.79], "O66": [4.52, 9.25, 8.35], "O73": [6.24, 5.95, 9.91], "O74": [3.68, 5.33, 6.81], "O76": [1.48, 3.99, 7.39], "O81": [1.29, 11.69, 8.59], "O89": [0.17, 6.46, 3.32], "O90": [1.54, 4.93, 4.92], "O91": [0.85, 6.89, 7.19], "O95": [7.09, 9.5, 9.28], "O96": [4.09, 0.59, 8.34], "O104": [2.34, 7.97, 4.82], "O107": [12.4, 3.13, 9.37]}}, {"charge": "+1", "unpaired_electrons": 1, "carriers": "on or beside the defect", "lowest_of_the_charges_tried_at_fermi_levels": "above 2.14 eV and below 2.79 eV", "formation_energy_in_r2scan_ev": 3.4, "correction_included_in_hse06_ev": -0.04, "bonds_of_the_added_Mo": "O at 1.78, O at 1.92, O at 1.93, O at 1.95, O at 2.06, O at 2.29 Å", "atoms_with_most_spin": [{"atom": "Mo110", "spin": 0.77}], "unpaired_electrons_tried_in_either_method": [1], "starts": {"HSE06": 1, "r²SCAN": 14}, "largest_force_ev_per_angstrom": 0.044, "relaxed_positions_of_atoms_that_moved_over_0.15_angstrom": {"Hf11": [2.82, 10.29, 8.75], "Hf12": [4.99, 4.9, 8.59], "La25": [6.42, 0.18, 10.1], "La35": [1.87, 6.1, 9.11], "O42": [2.32, 2.22, 5.87], "O50": [7.53, 1.64, 12.13], "O51": [6.32, 7.61, 7.43], "O57": [2.91, 10.58, 6.64], "O63": [4.05, 6.8, 8.79], "O66": [4.52, 9.27, 8.36], "O73": [6.24, 5.95, 9.9], "O74": [3.7, 5.36, 6.79], "O81": [1.28, 11.69, 8.56], "O95": [7.1, 9.49, 9.29], "O96": [4.06, 0.62, 8.34], "O104": [2.35, 7.97, 4.8], "O107": [12.32, 3.1, 9.41]}}, {"charge": "0", "unpaired_electrons": 2, "carriers": "on or beside the defect", "lowest_of_the_charges_tried_at_fermi_levels": "above 2.79 eV and below 3.34 eV", "formation_energy_in_r2scan_ev": 5.56, "bonds_of_the_added_Mo": "O at 1.90, O at 1.97, O at 1.99, O at 2.03, O at 2.18, O at 2.21 Å", "atoms_with_most_spin": [{"atom": "Mo110", "spin": 1.56}], "unpaired_electrons_tried_in_either_method": [0, 2], "starts": {"HSE06": 1, "r²SCAN": 16}, "largest_force_ev_per_angstrom": 0.013, "relaxed_positions_of_atoms_that_moved_over_0.15_angstrom": {"Hf6": [3.9, 1.04, 6.26], "Hf11": [2.84, 10.31, 8.76], "Hf12": [4.97, 4.95, 8.57], "La25": [6.48, 0.24, 10.14], "La34": [5.35, 3.26, 11.83], "La35": [1.88, 6.13, 9.02], "O41": [5.21, 5.9, 1.57], "O46": [7.09, 4.72, 12.51], "O50": [7.64, 1.61, 11.97], "O57": [2.91, 10.58, 6.65], "O63": [4.06, 6.88, 8.93], "O66": [4.57, 9.33, 8.37], "O73": [6.25, 5.98, 9.91], "O74": [3.56, 5.48, 6.99], "O77": [9.41, 0.74, 2.69], "O81": [1.28, 11.68, 8.58], "O95": [7.14, 9.52, 9.29]}}, {"charge": "−1", "unpaired_electrons": 3, "carriers": "on or beside the defect", "lowest_of_the_charges_tried_at_fermi_levels": "above 3.34 eV", "formation_energy_in_r2scan_ev": 8.27, "correction_included_in_hse06_ev": 0.15, "bonds_of_the_added_Mo": "O at 2.08, O at 2.10, O at 2.12, O at 2.13, O at 2.14, O at 2.20 Å", "atoms_with_most_spin": [{"atom": "Mo110", "spin": 2.35}, {"atom": "O74", "spin": 0.11, "from_the_added_atom_angstrom": 2.1, "bonds": "Hf at 2.06, Mo at 2.10, La at 2.33, La at 2.56 Å"}], "unpaired_electrons_tried_in_either_method": [1, 3], "starts": {"HSE06": 1, "r²SCAN": 15}, "largest_force_ev_per_angstrom": 0.051, "relaxed_positions_of_atoms_that_moved_over_0.15_angstrom": {"Hf9": [3.73, 2.54, 3.21], "O41": [5.25, 6.33, 1.87], "O45": [4.18, 4.01, 4.41], "O87": [2.34, 0.45, 1.88]}}]}